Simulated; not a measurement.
{"formula": "FeCu2Al3", "space_group": "P4/mmm", "property": "orbital make-up of the electronic states", "method": {"name": "r²SCAN, with Löwdin's projections of the states", "program": "our DFT code", "known_error": "In our tests on 61 crystals, our DFT code and VASP agreed within 0.05 eV on a centre and 1 point on a share nine times in ten, but another choice of orbitals often changes a share by 10 to 60% of itself, and typically moves a centre by 0.1 eV, or by 0.3 for an early metal's d and 0.7 for a metal's p."}, "notes": ["Our DFT code projects the states on free atoms' orbitals, made orthogonal by Löwdin's method, and our own script averages over energy, so counts and shares are approximate.", "A shell's centre is the mean energy of the middle 80% of its filled states, over all its element's atoms, and its marks are the means around their 10% and 90% points. Its count includes its share of the bonds, so a formally empty shell has one too.", "Energies are from the Fermi level, and states are counted down to −12 eV, or −17 for Al 3p. A shell may have gaps between its marks, so its centre is a mean and needn't be a level. Weight in a distant band can pull a mark far out, and the centre too.", "Densities of states are of both spins, and are converged to about 5%, except beside narrow peaks and in dips. Those at the Fermi level are averaged over about 0.1 eV, so beside a steep edge they take in its tail.", "The rest of the states lies in shells that aren't named, such as most elements' outer s, or in no orbital, as between the atoms. Most metals' empty p shells aren't projected on, so their neighbours' counts and shares take in part of that weight.", "The remaining notes are on the crystal's structure and ground state.", "r²SCAN puts the magnetic metals Cr, Fe and Co too low in energy beside many of their compounds, so one that has been made can seem unstable, most of all where that element is among its competing phases."], "caution": "The crystal's structure or ground state is in some doubt; see the notes after the results.", "values": {"filled_shells": {"Fe 3d": {"electrons_per_atom": 7.2, "centre_eV": -1.59, "lower_mark_eV": -3.7, "upper_mark_eV": -0.6}, "Cu 3d": {"electrons_per_atom": 9.7, "centre_eV": -4.22, "lower_mark_eV": -5.3, "upper_mark_eV": -3.1}, "Al 3p": {"electrons_per_atom": 2.5, "centre_eV": -4.41, "lower_mark_eV": -8.5, "upper_mark_eV": -1.1}}, "states_at_the_fermi_level_per_eV_per_atom": 0.17, "mean_states_per_eV_per_atom_in_ranges_from_the_fermi_level": {"−1.5 to 0 eV": 0.62, "−0.3 to 0 eV": 0.2, "0 to 0.3 eV": 0.16, "0 to 1.5 eV": 0.29}, "shares_at_the_fermi_level_percent": {"Al 3p": 37, "Fe 3d": 33, "Cu 3d": 8, "the rest": 22}, "states_at_the_fermi_level_per_eV_per_atom_of_its_element": {"Fe 3d": 0.34, "Cu 3d": 0.042, "Al 3p": 0.13}}, "structure": {"cell": {"a": 2.916, "c": 8.788}, "sites": [["Fe", "1a", 0, 0, 0], ["Cu", "2g", 0, 0, 0.3265], ["Al", "1d", 0.5, 0.5, 0.5], ["Al", "2h", 0.5, 0.5, 0.151]], "relaxed_in": "r²SCAN", "starting_structure": "a guess, made by putting other elements into another crystal's structure, and relaxing or resizing it with learned potentials"}, "ground_state": {"method": "r²SCAN", "program": "our DFT code", "energy_above_hull_meV_per_atom": 5, "magnetic_order": "antiferromagnetic"}, "notes_on_the_results": {"notes": ["Within 1.5 eV of the Fermi level the density of states, per eV and atom and averaged over about 0.1 eV, is highest (1.15) at −0.65 eV. It stays above half of that from −1.13 to −0.48 eV. Within 1.5 eV of the Fermi level it is lowest (0.15) at +0.25 eV.", "The remaining notes are on the crystal's structure and ground state.", "DFT often gives a metal weak moments that the real one lacks, so this one's may not be real."]}, "run_times": {"this_property": ["Our DFT code, r²SCAN single point with density of states, 2 runs (12 atoms, 9×9×9 k-mesh, 16×16×16 k-mesh for the density of states, spin-polarised): 37 to 39 s each on 16 vCPUs (AMD EPYC)."]}}